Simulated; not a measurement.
{"formula": "RhIn3", "space_group": "P4_2/mnm", "property": "relaxed structure and formation energy", "method": {"name": "r²SCAN", "program": "dft", "known_error": "On alloys and other crystals with few anions or none in our tests, it missed measured formation enthalpies by 0.05 eV per atom and volumes by 1.5% on average."}, "notes": ["A learned potential took the relaxation's first steps, and DFT finished it. No distortion of lower symmetry was looked for, except any that an order of spins or orbitals brings, so the crystal may be unstable against one.", "The hull is built from a list of measured and predicted phases of these elements, in the same method. Most of those were relaxed by a learned potential and then loosely by DFT, which in a few left the potential's cell as it was.", "In our tests the cohesive energies of 22 transition metals missed by 0.4 eV per atom on average, and a compound carries its elements' errors in proportion.", "The states at the Fermi level are averaged over about 0.1 eV.", "A label such as In1 counts that element's sites, in the structure's order.", "The formation energy is relative to fcc Rh and tetragonal In."], "values": {"formation_energy_eV_per_atom": -0.392, "energy_above_hull_meV_per_atom": 0, "cohesive_energy_eV_per_atom": 3.55, "band_gap_eV": 0.0, "states_at_fermi_level_per_eV_per_atom": 0.19, "unenhanced_sommerfeld_coefficient_mJ_per_K2_per_mol_of_atoms": 0.45, "density_g_per_cm3": 8.37, "volume_Å3_per_atom": 22.19, "magnetic_order": "none", "dimensions_of_bonding": 3, "is_polar": false, "nearest_neighbours_Å": {"Rh–In": 2.65}, "neighbours": {"Rh": "8 In (2 at 2.65, 2 at 2.66 and 4 at 2.78 Å) and 1 Rh at 3.10 Å", "In1": "2 Rh at 2.65 Å (180° apart) and 8 In (4 at 3.19 and 4 at 3.25 Å)", "In2": "3 Rh (1 at 2.66 and 2 at 2.78 Å) and 5 In (1 at 3.01, 2 at 3.19 and 2 at 3.25 Å)"}, "lowest_mixture_of_other_formulas": [{"formula": "Rh2In9", "space_group": "P2_1/c", "share_of_atoms": 0.55, "formation_energy_eV_per_atom": -0.286, "structure_is_by_analogy": true}, {"formula": "RhIn2", "space_group": "Fddd", "share_of_atoms": 0.45, "formation_energy_eV_per_atom": -0.417, "structure_is_by_analogy": true}], "energy_above_that_mixture_meV_per_atom": -47}, "structure": {"cell": {"a": 7.027, "c": 7.19}, "sites": [["Rh", "4f", 0.1562, 0.1562, 0], ["In", "4c", 0, 0.5, 0], ["In", "8j", 0.3484, 0.3484, 0.258]], "relaxed_in": "r²SCAN", "before_relaxation": {"source": "a calculated one from the Materials Project", "space_group": "P4_2/mnm", "cell": {"a": 7.036, "c": 7.197}, "sites": [["Rh", "4f", 0.1559, 0.1559, 0], ["In", "4c", 0, 0.5, 0], ["In", "8j", 0.3487, 0.3487, 0.2573]]}}, "notes_on_the_results": {"notes": ["Learned potentials relaxed some other structures of this formula and put them higher, and DFT didn't calculate them, so one may still be lower. The nearest are in space groups Pnma and Cmcm, and are estimated to lie about 20 and 35 meV per atom higher.", "The relaxed crystal is itself among the listed phases, one from the Materials Project, and the Materials Project or the COD lists a sample in its space group.", "No moments survive from a start with parallel spins.", "Its electrons could fill whole bands, but these overlap the next by at least 0.80 eV."]}, "run_times": {"relaxation_and_ground_state": ["r²SCAN single point, 4 runs (16 atoms): from 26 s (5×5×5 k-mesh, light settings) to 62 s (5×5×5 k-mesh, spin-polarised, light settings) on 4 vCPUs, summing to 2.8 min.", "r²SCAN relaxation (16 atoms, 108 k-points, 4 steps): 23 s on 16 vCPUs (AMD EPYC).", "r²SCAN single point with band energies, 3 runs (16 atoms, 128 k-points): from 13 s (bands at 25 k-points) to 55 s (bands at 229 k-points) on 16 vCPUs, summing to 83 s.", "r²SCAN single point with band energies (16 atoms, 128 k-points, bands at 7 k-points): 20 s on 4 vCPUs (AMD EPYC).", "Together these used 41 vCPU-minutes."]}}